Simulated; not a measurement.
{"formula": "KW3Cl9", "space_group": "P-31m", "property": "band gap", "method": {"name": "HSE06, without phonons or spin–orbit coupling", "program": "dft", "known_error": "In our one test on a magnet of a 4d or 5d metal HSE06's gap was about 2 eV wider than the measured one, and in 44 magnetic insulators of 3d metals it missed by 0.7 eV on average."}, "notes": ["Those differ slightly, which adds to the error of any difference between the runs, and can by itself fail a check.", "Spin–orbit coupling, which is left out, may change this gap.", "An atomic sphere holds only a third to three quarters of a 4d or 5d ion's spin.", "The remaining notes are on the crystal's structure and ground state.", "The gap in r²SCAN+U may be too narrow, but a U on Mo or W can also open a gap in a crystal that is really a metal.", "The magnetic orders were compared without spin–orbit coupling, which is strong on W, and can change which is lowest.", "r²SCAN+U can choose the wrong magnetic order, or give one to a crystal that really has none."], "caution": "The crystal's structure or ground state is in some doubt; see the notes after the results.", "structure": {"cell": {"a": 9.466, "c": 8.687}, "sites": [["K", "2c", "1/3", "2/3", 0], ["W", "6k", 0.1908, 0, 0.3531], ["Cl", "6j", 0.2091, 0.7909, 0.5], ["Cl", "6k", 0.2091, 0, 0.8229], ["Cl", "6k", 0.4004, 0, 0.191]], "relaxed_in": "r²SCAN+U (U = 3 eV on W)", "starting_structure": "a measured one from the Crystallography Open Database"}, "values": {"band_gap_eV": 1.38, "gap_type": "indirect", "valence_top_at": "L", "conduction_bottom_at": "Γ", "least_direct_gap_eV": 1.48, "least_direct_gap_at": "L", "band_gap_with_spin_orbit_eV": null, "sizes_of_the_largest_moments_within_atomic_spheres_μB": {"W": 1.03}}, "ground_state": {"method": "r²SCAN+U", "program": "dft", "energy_above_hull_meV_per_atom": 140, "band_gap_eV": 2.1, "band_gap_with_spin_orbit_eV": 1.9, "magnetic_order": "antiferromagnetic"}, "notes_on_the_results": {"notes": ["HSE06 with spin–orbit coupling isn't set up here for magnets. The change that the coupling makes in r²SCAN+U would leave a gap of 1.19 eV, but what it does to this partly filled shell there needn't hold in HSE06.", "The remaining notes are on the crystal's structure and ground state.", "Its volume ends 6% larger than in the measured structure from which it began, which is beyond the usual error.", "An estimate puts this formula's other structure higher. It rests on a stored DFT result in the DFT code's r²SCAN+U.", "The lowest calculated mixture of competing phases rests on the fitted energy of W, with which that metal's compounds are usually off by 0.1 eV for each of its atoms, and seldom by over 0.3. Alloys and other metal-rich compounds of W are left out in r²SCAN+U, and one of them might lower the mixture.", "In its magnetic order, a distortion shifts atoms by up to 0.09 Å, which is averaged out in the structure that is given.", "A U works against bonds between atoms of Mo or W, and favours moments in their place: in our tests with r²SCAN, it removed the pairs of MoO₂'s measured structure, and took the real La₂Mo₂O₇ from 9 to 67 meV per atom above the hull. Here such atoms have moments and lie near enough to bond, so those moments, the structure and any gap may be false, and the crystal may seem more stable than it is."]}, "run_times": {"this_property": ["HSE06 single point with band energies (26 atoms, 12 k-points, bands at 5 k-points, spin-polarised): 2.3 min on 32 vCPUs (AMD EPYC).", "PBEsol+U single point, 2 runs (26 atoms, 6 k-points, spin-polarised): 18 to 23 s each on 4 vCPUs (AMD EPYC).", "PBEsol+U search for the lowest filling of the orbitals (26 atoms, 6 k-points, spin-polarised, light settings): 33 s on 4 vCPUs (AMD EPYC).", "HSE06 single point with band energies (26 atoms, 12 k-points, bands at 6 k-points, spin-polarised): 13 min on 32 vCPUs (AMD EPYC).", "Together these used 8.3 vCPU-hours."]}}